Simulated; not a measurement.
{"formula": "FePdAl2", "space_group": "P4/mmm", "property": "magnetocrystalline anisotropy and orbital moments", "method": {"name": "r²SCAN with spin–orbit coupling, in the projected form, by second variation, summed by tetrahedra", "program": "dft", "known_error": "On 20 ferromagnetic metals in our tests, given their measured structures and orders, it had the measured easy direction for 16 and the anisotropy constant within a factor of two for 10, but another order can reverse its sign. r²SCAN has no unique form for spins that can tilt. On 60 random magnets with small cells, in the DFT code but with smearing, older PAW data and coarser k-meshes, the spin–orbit part in its multicollinear form, which we trust less, differed from the projected form's by a median of 21%, and had the other sign for 6. In the projected form, second variation came within 10% of self-consistent runs for 56 of the 58 of those that had both."}, "notes": ["In the calculated order, spins are opposed in all of the Fe–Fe pairs at 2.94 Å and in none at 4.15 Å. The real crystal's pattern can be another.", "The anisotropy is for 0 K, and includes the dipolar energy. We haven't tested the orbital moments against measurements.", "The remaining notes are on the crystal's structure and ground state.", "r²SCAN puts the magnetic metals Cr, Fe and Co too low in energy beside many of their compounds, so one that has been made can seem unstable, most of all where that element is among its competing phases.", "r²SCAN can give a metal moments that are too large, or that the real one lacks, and can choose the wrong order."], "caution": "The crystal's structure or ground state is in some doubt; see the notes after the results.", "values": {"anisotropy_constant_MJ_per_m3": 0.51, "anisotropy_energy_meV_per_magnetic_atom": 0.16, "easy_axis": "c", "direction_is_clear_of_the_k_point_error": true, "orbital_moments_μB": {"spins along c": {"Fe": 0.027, "Pd": 0.001}, "spins along a": {"Fe": 0.028, "Pd": 0.007}}}, "structure": {"cell": {"a": 2.936, "c": 6.029}, "sites": [["Fe", "1a", 0, 0, 0], ["Pd", "1b", 0, 0, 0.5], ["Al", "2h", 0.5, 0.5, 0.2244]], "relaxed_in": "r²SCAN", "starting_structure": "a calculated one from the Open Quantum Materials Database"}, "ground_state": {"method": "r²SCAN", "program": "dft", "energy_above_hull_meV_per_atom": 10, "magnetic_order": "antiferromagnetic"}, "notes_on_the_results": {"notes": ["Spin–orbit coupling is added to the collinear state by second variation. In r²SCAN the spin moments within atomic spheres are Fe ±1.41, Pd ±0.06 μB.", "The easy axis is c. Spins at right angles to it, along a, cost 0.165 meV per magnetic atom more, so K = 0.51 MJ/m³, to within about 0.01 from the k-points and how they are summed.", "In meV per magnetic atom, the energy along a less that along c is made of +0.158 from spin–orbit coupling in second variation with smearing, +0.000 from removing the smearing and +0.008 from the dipolar fields between the atoms (without a sample's shape). Half the change in each element's spin–orbit energy is Fe +0.136, Pd +0.018, Al +0.004. That splits what two elements cause together equally between them, and would add up to the first part if second order were exact.", "Orbital moments are means over a site's atoms, projected on orthogonalised (Löwdin) atomic orbitals, in second variation, and positive where parallel to the atom's spin.", "The dipolar part is summed over the spin density of the run without spin–orbit coupling. It leaves out each atom's field on itself, taking an atom to be all the points that lie nearest to it. With touching spheres as the atoms, it would be +0.007 meV per magnetic atom, in place of +0.008.", "In its projected form, r²SCAN sees the spin density only along the direction that is being tested, so a tilt of the spins away from that direction has no exchange field.", "The finest k-mesh has 3,456 points. The directions' energies are summed on it by tetrahedra, which have no smearing but converge more slowly with the k-mesh. The density, the spin and orbital moments and the elements' shares have a Gaussian smearing of 0.1 eV. The PAW data and the cutoff, of 561 eV, are the defaults of the DFT code.", "The remaining notes are on the crystal's structure and ground state.", "Learned potentials relaxed some other structures of this formula and put them higher, and DFT didn't calculate them, so one may still be lower."]}, "run_times": {"this_property": ["r²SCAN single point (8 atoms, 432 k-points, spin-polarised): 15 s on 4 vCPUs (Intel Xeon).", "NumPy and SciPy, dipolar sum over the spin density: 4 s on 4 vCPUs (Intel Xeon).", "r²SCAN single point with force-theorem magnetic anisotropy, continued from the converged state (8 atoms, 432 k-points, 3,456-point k-mesh for the non-self-consistent bands, spin-polarised): 3.0 min on 4 vCPUs (Intel Xeon).", "Together these used 13 vCPU-minutes."]}}